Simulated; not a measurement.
{"property": "core-level binding energies and their shifts (XPS)", "surface": "amorphous HfO₂ with 6.7 F per nm²", "species": "WF6 (tungsten hexafluoride), adsorbed whole. Its W is bonded to 1 O of the surface; 3 of its F are each bonded to 1 Hf of the surface. Within the slab 3 Hf–O and 1 Hf–F bonds opened and 1 Hf–F bond formed.", "structure_from": "r²SCAN+rVV10 in our DFT code relaxed it, after a search with a learned potential. It's the lowest structure found in which the adsorbate stays whole, and its reactions, which may lead lower, weren't searched for. In that functional it lies at -1.71 eV from the clean slab and the free adsorbate.", "series": ["Core levels after adsorption of compounds of W on amorphous HfO₂ with 6.7 F per nm², changing the ligands", "Core levels after adsorption of the compounds MF6 on amorphous HfO₂ with 6.7 F per nm², changing the central atom M", "Core levels after adsorption of WF6 on amorphous HfO₂, changing how the surface is ended"], "slab": "The slab was cut from a glass that the learned potential PET-MAD-S 1.6 quenched from the melt, and that r²SCAN+rVV10 relaxed to zero stress. Its lower part is held, and carries three split water molecules. That potential placed the water, and annealed the slab, and r²SCAN+rVV10 then chose among several forms. The top's F atoms took the places of the hydroxyls from four split water molecules. Here its cell has 55 O, 28 Hf, 14 F, 6 H and W in all, on 1.19 nm², which makes 0.84 of the added species per nm². This is one patch of 1.2 nm² of one glass, whose sites differ from each other and from other patches'. The clean face is metastable, as a rearranged form of a slab of 97 atoms lies about 0.3 eV lower in r²SCAN+rVV10.", "definition": "A binding energy is the energy that takes one electron out of that atom's core shell, with the other electrons relaxed and the nuclei held, as in the main line of an X-ray photoelectron spectrum (XPS). It counts from the clean face's vacuum level, with the substrate's own lines held where they are on the clean face, as spectra are aligned in practice. A measured spectrum counts from the sample's Fermi level, and so lies several eV lower, so it's the distances between the lines here, the substrate's included, that compare with one. A shift is this line less the other, so that a positive one is a higher binding energy. Its initial-state part is the change in the depth of the shell's Kohn–Sham level without a hole, and its final-state part is the rest, which is negative where the hole is better screened. Satellites, multiplets and vibrations are left out.", "method": "Plane-wave PAW DFT in VASP 6.6.1, in r²SCAN, HSE06 and PBEsol, all on that one structure, with a cutoff of 450 eV, real-space projectors, Gaussian smearing of 0.05 eV, the Γ point, and the Coulomb kernel cut off across the vacuum. The PAW files are O, Hf_sv_GW, F, H and W_sv_GW. Each energy is the difference of two self-consistent total energies, with and without the hole (ΔSCF). The hole is spherical and has no spin, and the rest of the core is frozen. The runs have no spin. The electron leaves the slab. Our own classical correction turns the thin slab, with a hole in every cell, into a thick solid with one hole. It treats the hole as a charge in a layered dielectric (after Komsa and Pasquarello, Phys. Rev. Lett. 110, 095505, 2013), whose permittivity is the slab's own answer to a field in r²SCAN. With a hole the bands' fillings are held, with few or no empty bands, so VASP's warnings of too few bands and of their order are expected. The energy is minimised until a step gains under 3 meV, or for at most 16 steps (twice, if those still gain over 30), in PBEsol from the ground state's orbitals, and then in each other functional from the last one's. That aims at the state which grows out of the ground state, though where the hole pulls an empty level down, electrons can drift into it. Charges are Bader's, from critic2, and count the hole's own. They're only a rough guide to a shift, since a hole makes its atom's basin swell, and the border between two atoms of one element moves easily. So a species' gain of Bader electrons overstates what the hole draws from the slab, most of all where its atom is bonded to the surface. A bond here is a distance within about 0.4 Å of the sum of two covalent radii.", "scale": "The calculation gives only differences, so each functional is made to match one measured line of each element, which no shift depends on: W 4f7/2 at 31.4 eV from the Fermi level in tungsten (as given by the X-Ray Data Booklet), with HSE06 made to match r²SCAN on a smaller cell of it; F 1s at 694.31 eV in HF gas (as given by Beach, 1985); O 1s at 539.9 eV in H2O gas (as given by Ozaki et al., 2016); Hf 4f7/2 at 14.2 eV from the Fermi level in hafnium (as given by the X-Ray Data Booklet), with HSE06 made to match r²SCAN on HfCl4 gas instead. ", "known_errors": "Our lab check was on OH, water and small molecules on oxides, half of them on TiO₂. r²SCAN missed 14 measured shifts between two lines of one element in one sample by 0.30 eV on average, or 11% of their mean size (HSE06 by 0.31 eV and PBEsol by 0.29 eV), and by 1.1 at most, and had the right sign in 14 of the 14 of 0.2 eV or more. It missed 4 distances between lines of unlike elements by 0.34 eV on average, or 0.16% (HSE06 by 0.26 eV and PBEsol by 0.53 eV), and by 0.5 at most. That met our own marks. It had no case like this one, with such a species on this sort of substrate, so these values' errors may be larger. A transition metal's own line in a compound is less sure: r²SCAN missed 6 measured shifts of Ti, Cr, Fe and Co between gases by 0.45 eV on average, or 18% (HSE06 by 0.30 eV). The scale of W and Hf is set in a metallic crystal, and carries over to other materials less well. On such scales r²SCAN's binding energies of gases were off from measurements by -0.1 to +0.1 eV for Sn, -1.2 to -0.3 eV for Ti, -1.1 to -0.3 eV for Cr, +0.3 to +0.4 eV for Fe and +0.2 to +0.9 eV for Co (at most 0.3%), and no other element was tested. A distance between such a line and another element's has that error too, and shifts between like compounds should be surer. On the molecules by which we chose the PAW files, r²SCAN's shifts differed on average from those of all-electron PySCF, whose whole core relaxes, by 0.07 eV for W (1%; 4 molecules; 0.03 eV in the final-state part alone), 0.03 eV for F (3%; 8 molecules; 0.01 eV in the final-state part alone), 0.03 eV for O (2%; 8 molecules; 0.05 eV in the final-state part alone) and 0.04 eV for Hf (2%; 3 molecules; 0.25 eV in the final-state part alone). In tests on a few insulators and semiconductors, a line moved by 0.03 eV on average and 0.16 at most with the holes twice as far apart, at the same coverage (21 holes, in PBEsol); by 0.03 eV on average and 0.10 at most with a thicker slab (9 holes, in PBEsol); by 0.01 eV on average and 0.08 at most with a finer k-mesh (15 holes, in PBEsol); by 0.03 eV on average and 0.13 at most with a cutoff of 600 eV and exact projectors (9 holes, in r²SCAN). Between our thin slabs of one compound, the distance of the substrate's own lines from each other varies by up to about 0.4 eV (0.7 in SrTiO₃). No shift of a surface species from a free molecule was checked against measurements, and such a one also has the error of the face's vacuum level. The lines are for this coverage, and include the field of the species in the other cells. In three PBEsol tests outside metals, a quarter of the coverage moved a line by 0.14 to 0.37 eV, or 14 to 27% of the species' change to the vacuum level. A line also depends on its structure: bonds 0.02 Å shorter moved one molecule's Hf 4f by 0.22 eV.", "not_calculated": "The lines of 5 further sorts of atom in or beside the species.", "substrate": {"about": "Its own lines are of a hole on one atom near the clean slab's middle, which is only 7 Å under its outermost atoms, moved by their initial-state shifts to the mean of that element's atoms there.", "binding_energy_eV": {"Hf 4f7/2": {"r²SCAN": 21.88, "HSE06": 21.89, "PBEsol": 21.55}, "O 1s": {"r²SCAN": 535.63, "HSE06": 535.63, "PBEsol": 535.78}}, "standard_deviation_of_those_atoms'_levels_in_r²SCAN_eV": {"Hf": 0.26, "O": 0.31}, "electronic_permittivity_in_the_slab's_middle_in_r²SCAN": 4.3, "change_of_the_vacuum_level_from_the_clean_face's_in_r²SCAN_eV": 0.94}, "lines": [{"line": "W 4f7/2", "atom": "W1", "which_is": "W in WF6, bonded to 6 F, and to O of the surface", "atoms_like_it_with_itself": 1, "bond_lengths_ang": {"F": [1.83, 1.84, 1.85, 2.05, 2.06, 2.11], "surface O": [1.8]}, "height_over_the_clean_face's_outermost_heavy_atom_ang": -0.9, "doubt": "Its energy was slow to settle, probably as electrons drifted into a level that the hole pulls down. So every functional's value may include some or all of that transfer, and a measured line may be split, or lie higher. The functionals differ by over 1 eV, which is far more than usual.", "binding_energy_eV": {"r²SCAN": 42.84, "HSE06": 43.35, "PBEsol": 42.29}, "shifts": [{"from": "free WF6's W bonded to 6 F", "eV": {"r²SCAN": -3.03, "HSE06": -3.09, "PBEsol": -2.89}, "initial-state_part_in_r²SCAN_eV": -1.1, "final-state_part_in_r²SCAN_eV": -1.93}], "in_r²SCAN": {"bader_charge_without_and_with_the_hole_e": [3.3, 3.12], "species'_gain_of_bader_electrons_with_the_hole": 0.55, "correction_for_the_hole's_images_already_included_eV": 2.6}}, {"line": "F 1s", "atom": "F2", "which_is": "F in WF6, bonded to W, and to Hf of the surface", "atoms_like_it_with_itself": 3, "bond_lengths_ang": {"W": [2.05], "surface Hf": [2.19]}, "height_over_the_clean_face's_outermost_heavy_atom_ang": -1.7, "binding_energy_eV": {"r²SCAN": 690.91, "HSE06": 690.89, "PBEsol": 690.88}, "shifts": [{"from": "free WF6's F bonded to W", "eV": {"r²SCAN": -2.49, "HSE06": -2.57, "PBEsol": -2.46}, "initial-state_part_in_r²SCAN_eV": -1.24, "final-state_part_in_r²SCAN_eV": -1.25}], "in_r²SCAN": {"bader_charge_without_and_with_the_hole_e": [-0.71, -0.01], "species'_gain_of_bader_electrons_with_the_hole": 0.2, "range_of_the_like_atoms'_initial-state_shifts_from_this_one_eV": [-0.09, 0.2], "correction_for_the_hole's_images_already_included_eV": 2.6}}, {"line": "F 1s", "atom": "F3", "which_is": "F in WF6, bonded to W", "atoms_like_it_with_itself": 3, "bond_lengths_ang": {"W": [1.84]}, "height_over_the_clean_face's_outermost_heavy_atom_ang": 0.4, "binding_energy_eV": {"r²SCAN": 690.81, "HSE06": 690.83, "PBEsol": 690.8}, "shifts": [{"from": "free WF6's F bonded to W", "eV": {"r²SCAN": -2.58, "HSE06": -2.62, "PBEsol": -2.54}, "initial-state_part_in_r²SCAN_eV": -1.25, "final-state_part_in_r²SCAN_eV": -1.33}], "in_r²SCAN": {"bader_charge_without_and_with_the_hole_e": [-0.55, 0.07], "species'_gain_of_bader_electrons_with_the_hole": 0.29, "range_of_the_like_atoms'_initial-state_shifts_from_this_one_eV": [-0.04, 0.13], "correction_for_the_hole's_images_already_included_eV": 2.85}}, {"line": "O 1s", "atom": "O4", "which_is": "surface O bonded to Hf, and to W of the species", "atoms_like_it_with_itself": 1, "bond_lengths_ang": {"Hf": [2.29], "species W": [1.8]}, "height_over_the_clean_face's_outermost_heavy_atom_ang": -2.6, "binding_energy_eV": {"r²SCAN": 536.61, "HSE06": 536.67, "PBEsol": 536.66}, "shifts": [{"from": "the substrate's own line", "eV": {"r²SCAN": 0.98, "HSE06": 1.05, "PBEsol": 0.88}, "initial-state_part_in_r²SCAN_eV": 0.87, "final-state_part_in_r²SCAN_eV": 0.11}], "in_r²SCAN": {"bader_charge_without_and_with_the_hole_e": [-1.08, -0.69], "correction_for_the_hole's_images_already_included_eV": 2.62}}, {"line": "Hf 4f7/2", "atom": "Hf5", "which_is": "surface Hf bonded to 6 O, and to F of the species", "atoms_like_it_with_itself": 1, "bond_lengths_ang": {"O": [2.0, 2.06, 2.08, 2.17, 2.24, 2.29], "species F": [2.19]}, "height_over_the_clean_face's_outermost_heavy_atom_ang": -3.7, "binding_energy_eV": {"r²SCAN": 22.25, "HSE06": 22.25, "PBEsol": 21.89}, "shifts": [{"from": "the substrate's own line", "eV": {"r²SCAN": 0.36, "HSE06": 0.36, "PBEsol": 0.34}, "initial-state_part_in_r²SCAN_eV": 0.3, "final-state_part_in_r²SCAN_eV": 0.06}], "in_r²SCAN": {"bader_charge_without_and_with_the_hole_e": [2.66, 2.81], "correction_for_the_hole's_images_already_included_eV": 2.36}}, {"line": "F 1s", "atom": "F6", "which_is": "surface F bonded to 2 Hf", "atoms_like_it_with_itself": 1, "bond_lengths_ang": {"Hf": [2.1, 2.14]}, "height_over_the_clean_face's_outermost_heavy_atom_ang": -1.6, "binding_energy_eV": {"r²SCAN": 690.99, "HSE06": 690.93, "PBEsol": 690.95}, "in_r²SCAN": {"bader_charge_without_and_with_the_hole_e": [-0.75, 0.0], "correction_for_the_hole's_images_already_included_eV": 2.55}}, {"line": "Hf 4f7/2", "atom": "Hf7", "which_is": "surface Hf bonded to 4 O and 2 F, and to F of the species", "atoms_like_it_with_itself": 1, "bond_lengths_ang": {"O": [2.01, 2.04, 2.08, 2.57], "F": [2.1, 2.14], "species F": [2.09]}, "height_over_the_clean_face's_outermost_heavy_atom_ang": -3.4, "binding_energy_eV": {"r²SCAN": 22.79, "HSE06": 22.83, "PBEsol": 22.39}, "shifts": [{"from": "the substrate's own line", "eV": {"r²SCAN": 0.91, "HSE06": 0.94, "PBEsol": 0.84}, "initial-state_part_in_r²SCAN_eV": 0.7, "final-state_part_in_r²SCAN_eV": 0.21}], "in_r²SCAN": {"bader_charge_without_and_with_the_hole_e": [2.72, 2.9], "correction_for_the_hole's_images_already_included_eV": 2.39}}], "agreement_of_the_functionals": {"shifts_whose_sign_they_agree_on": 6, "shifts_whose_sign_they_disagree_on": 0, "their_mean_span": "0.11 eV, or 7% of the shifts' mean size"}, "clean_face's_top_atoms'_binding_energies_in_r²SCAN_eV": ["F bonded to 2 Hf, 1.6 Å deep: 691.22", "Hf bonded to 5 O and F, 3.2 Å deep: 22.53", "O bonded to 3 Hf, 2.7 Å deep: 535.73", "F bonded to Hf, 0.0 Å deep: 690.53", "Hf bonded to 6 O and F, 3.5 Å deep: 22.35", "Hf bonded to 5 F and O, 1.8 Å deep: 23.44", "Hf bonded to 3 O and 4 F, 2.7 Å deep: 22.87", "Hf bonded to 4 O and 2 F, 3.4 Å deep: 22.77"], "structure": {"about": "In Å, with z along the outward normal. The atoms with lines are numbered, and the rest of the species and the slab's nearest atoms follow.", "cell_ang": [[11.045, 0.0, 0.0], [-0.301, 10.819, 0.0], [0.0, 0.0, 24.0]], "atoms": ["W1 0.00 0.00 0.00", "F2 1.87 -0.24 -0.80", "F3 -0.51 1.19 1.32", "O4 -0.50 0.13 -1.73", "Hf5 2.60 -0.28 -2.86", "F6 -5.11 -5.15 -0.75", "Hf7 -0.50 -2.70 -2.49", "F 0.00 -2.03 -0.58", "F 0.70 1.87 -0.48", "F -1.65 -0.66 0.45", "F 0.96 -0.88 1.32", "O 1.63 1.47 -2.85", "O -0.86 -1.82 -4.26", "O 0.67 -4.33 -2.86", "O 1.44 -1.97 -2.65", "O 4.44 -0.20 -1.90", "Hf -5.85 -5.47 -2.69", "F -2.41 -2.19 -1.78", "Hf -3.38 -3.91 -0.92", "F -1.40 -4.27 -1.35", "O 3.82 1.10 -4.01", "Hf -0.21 2.30 -2.41", "O 3.78 -1.91 -3.83", "O 1.71 -0.63 -4.94", "F -2.87 -5.92 -0.33", "F -1.47 -8.50 -0.91", "O -1.78 -4.30 -4.04", "O 4.13 -3.75 -2.02", "O -4.39 -3.60 -2.75", "O -3.85 -6.02 -2.97", "O -0.93 1.54 -4.09", "F -4.82 -2.30 -0.60", "F -3.07 -3.42 0.88", "Hf -2.97 -7.36 -1.79", "Hf 2.54 -3.64 -3.21"]}, "run_times": ["the ground state of a slab in VASP, in PBEsol and then r²SCAN and then HSE06, with its answer to a field (104 atoms): 2,968 s on 16 vCPUs (AMD EPYC).", "a core hole of a slab in VASP, in PBEsol and then r²SCAN and then HSE06, 7 runs (104 atoms): 1,527 to 3,741 s each on 16 vCPUs (AMD EPYC, Intel Xeon).", "a core hole of a slab in VASP, in r²SCAN and then HSE06 (104 atoms): 1,621 s on 16 vCPUs (AMD EPYC)."]}